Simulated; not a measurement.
{"material": "amorphous SiO₂/largely crystalline HfO₂ with an oxide layer of 75% Na and 25% Tb", "family": "dipole layers between amorphous silica and largely crystalline hafnia", "design": {"dopant": "Na", "codopant": "Tb", "share": 25}, "added_cations_1e14_per_cm2": {"Na": 5.44, "Tb": 1.81}, "method": "Learned potentials made this structure. NEP89 quenched the two films, and PET-MAD relaxed them, and then, with every mass set to 25 u, melted the middle of the stack at 5000 K, held it at 3200 K for 4.5 ps, cooled it to 1400 K in 9 ps and then to 100 K, and relaxed it. r²SCAN in our DFT code at 500 eV (PAW, Γ point, dipole correction) then relaxed it for up to 12 steps, towards 0.12 eV/Å. Atoms tagged 0 stayed where the potentials put them, and those tagged 2 moved as one body. The undoped stacks' and crystalline oxides' values were calculated beforehand in our DFT code, with the same PAW files. A threshold shift is the vacuum step of a blank, which is the same stack with a layer of HfO₂, less this stack's. The learned potential is poor for open 4f shells, so it melted Y in place of Tb, and only the DFT relaxation tells the two apart. There Tb is trivalent, with its 4f electrons held in the core, so their levels are left out of the gap.", "check_against_measurements": "This method missed its check: for six elements, differences between mean shifts were 0.32 V off, where 0.25 was allowed and predicting no change gives 0.44. That supports a large change's direction, and not its size. The other quantities are unchecked. No measured shift was compared for Na. No measured shift was compared for Tb.", "limits": "There is no silicon channel, gate metal or fixed charge, and the layer was put at the interface by hand. The potentials have no explicit long-range electrostatics. PET-MAD's energies favour large dipoles more than r²SCAN's do, so it probably exaggerates differences between layers. The slab's free faces can set its gap. The melt's height is fixed by an assumed volume for each oxide, which the added thickness mostly repeats.", "note": "This is one small glass. Its step scatters from glass to glass by 0.6 to 1.2 V, depending on the layer, so only the mean of many is a prediction. A state's shares are as our DFT code divides it among the atoms, and another division would give other shares.", "caution": "Some of these results are doubtful; see the notes after them.", "zero_of_the_shifts": "The blank only adds HfO₂ to HfO₂, which should shift nothing, yet its vacuum step lies 0.26 ± 0.05 V from that of the stack with no layer, for an unknown cause. So the zero of these shifts is unsure by about that much, and those from the blank were mostly more negative than the measured ones.", "threshold_shift_of_all_cells_V": {"mean": -1.317, "standard_error": 0.083, "cells": 126, "mean_from_the_stack_with_no_layer": -1.059}, "r2SCAN": {"vacuum_step_hafnia_less_silica_eV": 0.192, "slab_gap_eV": 4.105, "highest_filled_state_shares": {"O": 0.95, "Si": 0.0, "Hf": 0.05, "Na": 0.0, "Tb": 0.0}, "lowest_empty_state_shares": {"O": 0.68, "Si": 0.26, "Hf": 0.02, "Na": 0.05, "Tb": 0.0}, "threshold_shift_V": -1.246, "largest_force_left_eV_per_angstrom": 0.113, "dopants": {"Na": {"effective_coordination_number": 3.7, "oxygen_bond_angstrom": 2.317, "share_of_its_oxygens_on_Si": 0.43, "share_of_its_oxygens_on_Hf": 0.57}, "Tb": {"effective_coordination_number": 4.95, "oxygen_bond_angstrom": 2.224, "share_of_its_oxygens_on_Si": 0.5, "share_of_its_oxygens_on_Hf": 0.5}}, "Si_O_Si_bridges": 46, "oxygens_on_one_Si": 5, "O_O_bonds": 0}, "structure_from_the_learned_potentials": {"cell_angstrom": [10.5, 10.5, 29.0], "elements": "O Si O O O Si Si Si Si O O Si O O Si O O Si O O O Si O O O O O Si Si Si O O O O O Si O Si O Si O O O Si Si O O O Si Si O O Si O Si O O O O O O Si O O Si O O O O O O Si Hf O O Hf O Hf O Hf O O Hf O Hf O O O O O Hf Hf Hf O O Hf O O O Hf O Hf O Hf O O O O Hf Hf Hf Hf O Hf O O O Hf O O O O O Hf O Hf O O O O Hf O O O O Hf O O O O O Hf O O O O Na O Na Tb O O Na Tb O Na Na Na", "tags": "00010110100001111010110111100011010001011100000110011110100001100101011122221121112222111111222122112222111122111222211221212211111221112122221111111111111111", "positions_angstrom": [[9.705, 2.914, 5.535], [5.353, 4.503, 6.946], [2.316, 9.972, 6.059], [6.321, 3.824, 10.983], [0.91, 6.389, 7.875], [9.231, 6.203, 12.403], [5.094, 0.803, 11.531], [0.956, 6.766, 6.276], [2.477, 7.209, 11.691], [6.154, 0.969, 8.141], [7.594, 1.298, 5.973], [10.492, 2.656, 8.685], [0.578, 3.699, 7.589], [7.661, 8.736, 10.442], [5.282, 3.587, 12.258], [1.68, 7.337, 10.256], [2.206, 10.12, 10.427], [9.18, 1.547, 6.311], [5.164, 9.974, 10.29], [6.654, 5.392, 6.566], [1.34, 3.308, 11.805], [2.348, 10.018, 12.041], [1.204, 1.643, 9.063], [1.014, 0.235, 12.706], [6.574, 8.719, 12.886], [5.148, 2.056, 12.662], [9.598, 4.568, 12.405], [7.882, 5.614, 7.572], [3.874, 9.891, 6.596], [2.011, 6.292, 9.061], [10.275, 7.044, 13.205], [6.451, 6.335, 10.2], [5.508, 2.968, 6.428], [2.025, 5.77, 12.331], [10.183, 0.298, 5.962], [0.75, 9.684, 6.525], [4.953, 0.424, 5.893], [7.862, 7.224, 9.905], [9.308, 1.839, 7.91], [2.372, 4.475, 11.386], [10.162, 0.045, 10.412], [3.878, 4.096, 11.634], [0.666, 5.363, 5.453], [6.073, 1.426, 6.575], [3.725, 6.947, 6.758], [9.153, 5.271, 6.727], [5.13, 4.514, 8.567], [2.165, 4.857, 9.796], [10.218, 3.336, 11.605], [10.303, 4.247, 6.268], [4.221, 5.457, 6.301], [9.929, 3.366, 10.011], [0.991, 0.09, 9.474], [8.909, 9.949, 12.595], [6.33, 4.729, 9.682], [3.804, 10.355, 8.16], [9.633, 1.965, 12.227], [2.442, 7.147, 5.822], [4.506, 8.368, 6.521], [0.769, 9.697, 8.158], [0.193, 8.203, 6.059], [7.431, 9.571, 11.871], [6.747, 0.53, 11.746], [7.91, 7.113, 8.222], [4.909, 0.551, 9.11], [2.137, 8.506, 12.602], [7.689, 4.542, 8.793], [4.563, 1.724, 10.186], [3.37, 6.848, 8.355], [3.823, 0.042, 12.419], [9.044, 6.549, 10.765], [10.048, 0.433, 11.98], [0.888, 6.525, 23.109], [0.879, 2.523, 21.541], [0.887, 5.048, 21.725], [4.385, 1.271, 23.121], [0.871, 1.328, 17.848], [7.983, 0.835, 15.525], [2.637, 5.374, 23.541], [0.656, 2.595, 19.377], [8.054, 8.923, 17.856], [4.7, 6.069, 18.497], [6.135, 3.934, 22.015], [6.137, 0.123, 23.547], [0.884, 1.268, 23.12], [7.883, 10.302, 21.726], [8.061, 0.981, 17.503], [2.693, 9.045, 19.878], [0.794, 4.105, 17.862], [9.922, 6.593, 19.063], [4.566, 6.817, 16.314], [6.034, 4.564, 18.119], [7.886, 6.524, 23.111], [4.382, 7.772, 21.533], [0.885, 10.303, 21.719], [9.328, 4.981, 17.983], [2.634, 2.565, 23.495], [7.881, 2.524, 21.535], [2.449, 3.56, 19.84], [9.942, 10.398, 17.91], [6.138, 7.814, 23.489], [7.885, 1.273, 23.119], [4.386, 10.299, 21.732], [2.635, 3.933, 22.019], [9.519, 3.759, 19.803], [6.184, 0.913, 19.18], [8.225, 2.604, 14.872], [9.546, 1.194, 19.58], [6.135, 9.186, 22.017], [9.634, 9.189, 22.005], [6.35, 9.948, 17.871], [2.764, 4.823, 18.193], [2.839, 5.881, 16.418], [4.386, 6.519, 23.116], [2.629, 7.817, 23.486], [9.628, 2.569, 23.497], [7.881, 7.774, 21.526], [0.951, 7.924, 19.358], [4.731, 8.551, 17.547], [9.636, 5.379, 23.539], [4.385, 5.048, 21.726], [6.288, 3.663, 19.898], [9.636, 7.82, 23.476], [4.219, 7.798, 19.435], [4.382, 2.52, 21.536], [2.634, 9.185, 22.011], [9.406, 5.236, 16.049], [2.435, 6.541, 19.267], [7.805, 3.539, 17.745], [6.15, 8.63, 19.77], [8.124, 7.693, 19.424], [9.637, 0.125, 23.537], [6.136, 5.373, 23.539], [9.701, 9.033, 19.893], [4.043, 7.14, 11.424], [7.772, 2.188, 19.368], [2.631, 0.122, 23.54], [7.521, 6.014, 18.575], [7.885, 5.052, 21.724], [0.888, 7.774, 21.522], [6.132, 2.565, 23.49], [9.634, 3.936, 22.02], [6.236, 10.43, 15.918], [0.711, 8.877, 17.689], [9.743, 0.023, 15.793], [4.296, 3.618, 17.742], [4.266, 2.047, 19.429], [6.08, 5.501, 16.193], [0.982, 5.978, 14.817], [7.656, 4.662, 14.818], [5.713, 4.546, 13.459], [7.786, 6.161, 13.139], [10.428, 8.948, 14.273], [5.648, 6.767, 12.843], [4.584, 7.518, 14.542], [0.196, 2.542, 15.959], [4.949, 9.723, 14.267], [4.87, 7.981, 9.585]]}, "structure_after_r2SCAN": {"cell_angstrom": [10.5, 10.5, 29.0], "elements": "O Si O O O Si Si Si Si O O Si O O Si O O Si O O O Si O O O O O Si Si Si O O O O O Si O Si O Si O O O Si Si O O O Si Si O O Si O Si O O O O O O Si O O Si O O O O O O Si Hf O O Hf O Hf O Hf O O Hf O Hf O O O O O Hf Hf Hf O O Hf O O O Hf O Hf O Hf O O O O Hf Hf Hf Hf O Hf O O O Hf O O O O O Hf O Hf O O O O Hf O O O O Hf O O O O O Hf O O O O Na O Na Tb O O Na Tb O Na Na Na", "tags": "00010110100001111010110111100011010001011100000110011110100001100101011122221121112222111111222122112222111122111222211221212211111221112122221111111111111111", "positions_angstrom": [[9.705, 2.914, 5.535], [5.353, 4.503, 6.946], [2.316, 9.972, 6.059], [6.32, 3.761, 10.955], [0.91, 6.389, 7.875], [9.2, 6.122, 12.429], [5.066, 0.741, 11.532], [0.956, 6.766, 6.276], [2.451, 7.155, 11.69], [6.154, 0.969, 8.141], [7.594, 1.298, 5.973], [10.492, 2.656, 8.685], [0.578, 3.699, 7.589], [7.624, 8.696, 10.451], [5.238, 3.515, 12.197], [1.645, 7.314, 10.258], [2.184, 10.082, 10.41], [9.18, 1.547, 6.311], [5.162, 9.955, 10.271], [6.654, 5.392, 6.566], [1.342, 3.236, 11.74], [2.316, 9.965, 12.021], [1.204, 1.643, 9.063], [0.987, 0.182, 12.683], [6.569, 8.63, 12.914], [5.095, 2.001, 12.639], [9.616, 4.503, 12.406], [7.882, 5.614, 7.572], [3.874, 9.891, 6.596], [2.011, 6.292, 9.061], [10.253, 6.97, 13.209], [6.436, 6.303, 10.197], [5.508, 2.968, 6.428], [2.006, 5.702, 12.29], [10.183, 0.298, 5.962], [0.75, 9.684, 6.525], [4.953, 0.424, 5.893], [7.852, 7.191, 9.915], [9.308, 1.839, 7.91], [2.354, 4.425, 11.331], [10.139, 0.035, 10.39], [3.866, 4.046, 11.535], [0.666, 5.363, 5.453], [6.073, 1.426, 6.575], [3.725, 6.947, 6.758], [9.153, 5.271, 6.727], [5.13, 4.514, 8.567], [2.146, 4.836, 9.749], [10.218, 3.284, 11.587], [10.303, 4.247, 6.268], [4.221, 5.457, 6.301], [9.907, 3.362, 9.998], [0.978, 0.089, 9.472], [8.894, 9.885, 12.572], [6.33, 4.703, 9.68], [3.804, 10.355, 8.16], [9.621, 1.918, 12.201], [2.442, 7.147, 5.822], [4.506, 8.368, 6.521], [0.769, 9.697, 8.158], [0.193, 8.203, 6.059], [7.402, 9.505, 11.899], [6.705, 0.457, 11.794], [7.91, 7.113, 8.222], [4.909, 0.551, 9.11], [2.116, 8.458, 12.598], [7.689, 4.542, 8.793], [4.544, 1.697, 10.191], [3.37, 6.848, 8.355], [3.792, -0.022, 12.401], [9.01, 6.504, 10.792], [10.017, 0.382, 11.968], [0.707, 6.144, 22.983], [0.698, 2.142, 21.415], [0.707, 4.667, 21.599], [4.205, 0.89, 22.995], [0.751, 0.95, 17.768], [7.823, 0.541, 15.449], [2.456, 4.994, 23.415], [0.497, 2.239, 19.266], [7.858, 8.559, 17.712], [4.515, 5.715, 18.379], [5.954, 3.554, 21.889], [5.957, -0.258, 23.421], [0.703, 0.887, 22.994], [7.703, 9.921, 21.6], [7.904, 0.635, 17.422], [2.511, 8.686, 19.753], [0.623, 3.736, 17.736], [9.744, 6.255, 18.942], [4.391, 6.49, 16.214], [5.86, 4.216, 17.999], [7.705, 6.143, 22.985], [4.201, 7.391, 21.407], [0.705, 9.922, 21.593], [9.154, 4.636, 17.912], [2.454, 2.184, 23.369], [7.7, 2.144, 21.409], [2.285, 3.212, 19.712], [9.783, 10.057, 17.818], [5.957, 7.433, 23.363], [7.704, 0.892, 22.993], [4.206, 9.918, 21.606], [2.455, 3.552, 21.893], [9.349, 3.403, 19.684], [6.013, 0.556, 19.082], [8.085, 2.308, 14.806], [9.384, 0.851, 19.471], [5.954, 8.805, 21.891], [9.454, 8.808, 21.879], [6.165, 9.599, 17.764], [2.585, 4.465, 18.062], [2.669, 5.548, 16.289], [4.205, 6.138, 22.99], [2.448, 7.436, 23.36], [9.447, 2.188, 23.371], [7.7, 7.393, 21.4], [0.774, 7.576, 19.231], [4.543, 8.212, 17.433], [9.456, 4.998, 23.413], [4.204, 4.667, 21.6], [6.104, 3.294, 19.764], [9.455, 7.439, 23.35], [4.032, 7.447, 19.319], [4.201, 2.14, 21.41], [2.453, 8.804, 21.885], [9.273, 4.986, 15.994], [2.246, 6.192, 19.122], [7.629, 3.2, 17.605], [5.974, 8.273, 19.644], [7.941, 7.348, 19.297], [9.456, -0.256, 23.411], [5.955, 4.992, 23.413], [9.523, 8.691, 19.755], [4.01, 7.098, 11.384], [7.596, 1.836, 19.249], [2.45, -0.258, 23.414], [7.343, 5.649, 18.501], [7.704, 4.671, 21.598], [0.707, 7.393, 21.396], [5.952, 2.184, 23.364], [9.453, 3.556, 21.894], [6.052, 10.174, 15.837], [0.53, 8.517, 17.547], [9.601, -0.234, 15.706], [4.121, 3.272, 17.586], [4.096, 1.705, 19.289], [5.921, 5.202, 16.101], [0.73, 5.79, 14.953], [7.551, 4.405, 14.771], [5.638, 4.455, 13.408], [7.759, 6.02, 13.15], [10.507, 8.822, 14.283], [5.618, 6.661, 12.823], [4.443, 7.292, 14.478], [0.09, 2.176, 15.87], [4.745, 9.492, 14.259], [4.86, 7.966, 9.596]]}, "notes_on_the_results": {"known_limit": "Where our DFT code holds a lanthanide's 4f shell in the core, it uses pslibrary's PAW files with an added f projector. That projector was set by agreement with VASP, so a repeat in VASP isn't wholly independent. "}, "run_times": ["melt and quench of 2 cells with the learned potential PET-MAD, 64 runs (158 atoms): 2,491 to 6,196 s each on 4 vCPUs (AMD EPYC, Intel Xeon).", "r²SCAN relaxation in our DFT code, 127 runs (158 atoms): 100 to 1,220 s each on 16 vCPUs (AMD EPYC, Intel Xeon).", "HSE06 single point in our DFT code, 4 runs (158 atoms): 748 to 918 s each on 16 vCPUs (Intel Xeon)."]}